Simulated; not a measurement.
{"formula": "Tl3CeSb2S6", "space_group": "C2/m", "property": "plasma frequency and Fermi velocity", "method": {"name": "r²SCAN+rVV10", "program": "The DFT code and BoltzTraP2 26.3.1", "known_error": "In our tests on 28 metals, its plasma frequencies missed the measured ones by 13% in the median and were mostly too high, most of all in the magnets Fe and FeSn, at 1.7 and 2.6 times the measured."}, "notes": ["BoltzTraP2 interpolated the bands from 504 irreducible k-points. The sums over the Fermi surface are at 300 K, without spin–orbit coupling. The plasma frequency is Drude's, unscreened. All electrons are taken to have one mean free path λ, which isn't calculated. Correlations that make electrons heavier are left out.", "These are the figures of the magnetic order that is given, and can change much with that order.", "Where Ce's 4f states lie at the Fermi level, their correlation can make the real velocity and plasma frequency far lower.", "The remaining notes are on the crystal's structure and ground state.", "r²SCAN leaves the 4f electron of trivalent Ce at the Fermi level, which can make an insulator a metal. A partly filled 4f shell has several states in r²SCAN, and a calculation can end in one that is up to 0.1 eV per atom above the lowest.", "r²SCAN+rVV10 can give a metal moments that are too large, or that the real one lacks, and can choose the wrong order."], "caution": "The crystal's structure or ground state is in some doubt; see the notes after the results.", "structure": {"cell": {"a": 7.065, "b": 12.2, "c": 7.706, "beta": 107.7}, "sites": [["Tl", "2a", 0, 0, 0], ["Tl", "4g", 0, 0.3356, 0], ["Ce", "2d", 0, 0.5, 0.5], ["Sb", "4h", 0, 0.166, 0.5], ["S", "4i", 0.2239, 0, 0.7019], ["S", "8j", 0.241, 0.3292, 0.7074]], "relaxed_in": "r²SCAN+rVV10", "starting_structure": "a calculated one from the Alexandria database"}, "values": {"plasma_frequency_eV": 0.27, "rms_fermi_velocity_1e5_m_per_s": 1.84, "resistivity_times_mean_free_path_1e-16_ohm_m2": null, "lowest_plasma_frequency_eV": 0.21, "highest_plasma_frequency_eV": 0.35, "resistivity_times_mean_free_path_along_best_axis_1e-16_ohm_m2": null, "resistivity_times_mean_free_path_along_worst_axis_1e-16_ohm_m2": null, "spin_polarisation_of_current_percent": -43}, "ground_state": {"method": "r²SCAN+rVV10", "program": "dft", "energy_above_hull_meV_per_atom": 31, "magnetic_order": "ferromagnetic", "kind_of_order_is_decided_in_this_method": false}, "notes_on_the_results": {"notes": ["The plasma frequency is 0.35 eV along [10−1] and 0.21 across that direction, with a root mean square of 0.27.", "The resistivity times λ is 1400 × 10⁻¹⁶ Ω m² along [10−1], 3100 at 7° from [101] and 3400 along b, with a harmonic mean of 2300. A product of over 999 isn't given as a value, since it is only rough, and the k-mesh's noise can make it far too low.", "The mean plasma frequency is 0.14 eV for the majority spin and 0.22 eV for the minority spin, which add in squares. In these sums the two spins have 0.02 and 0.00 states per eV and atom. With one relaxation time, the current's spin polarisation is 43%, in favour of the minority spin.", "The remaining notes are on the crystal's structure and ground state.", "The magnetic order is undecided, since the lowest states are too close to rank with confidence.", "The magnetic order is in doubt, since the runs that ranked the orders may have filled the orbitals differently.", "The ground state's Fermi level lies about 0.2 eV above a gap of about 0.9 eV, with 1 electron between them for every 12 atoms.", "Spin–orbit coupling takes the ground state's density of states at the Fermi level from 0.04 to 0.23 per eV per atom."]}, "run_times": {"this_property": ["r²SCAN+rVV10 single point with band energies, 10 runs (12 atoms, 294 k-points, spin-polarised): from 2.8 min (bands at 77 k-points) to 9.4 min (bands at 198 k-points) on 16 vCPUs (Intel Xeon), summing to 61 min.", "r²SCAN+rVV10 single point with band energies, 4 runs (12 atoms, 294 k-points, spin-polarised): from 4.2 min to 6.7 min (both of those: bands at 320 k-points) on 32 vCPUs (Intel Xeon), summing to 21 min.", "BoltzTraP2, band interpolation and Boltzmann transport, 3 runs (12 atoms, 3 bands): from 2 s (77 irreducible k-points) to 3 s (504 irreducible k-points) on 4 vCPUs (AMD EPYC), summing to 7 s.", "Together these used 28 vCPU-hours."]}}